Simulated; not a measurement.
{"material": "amorphous SiO₂/largely crystalline HfO₂ with an oxide layer of 75% Tl and 25% Lu", "family": "dipole layers between amorphous silica and largely crystalline hafnia", "design": {"dopant": "Tl", "codopant": "Lu", "share": 25}, "added_cations_1e14_per_cm2": {"Lu": 1.81, "Tl": 5.44}, "method": "Learned potentials made this structure. NEP89 quenched the two films, and PET-MAD relaxed them, and then, with every mass set to 25 u, melted the middle of the stack at 5000 K, held it at 3200 K for 4.5 ps, cooled it to 1400 K in 9 ps and then to 100 K, and relaxed it. r²SCAN at 500 eV (PAW, Γ point, dipole correction) then relaxed it for up to 12 steps, towards 0.12 eV/Å. Atoms tagged 0 stayed where the potentials put them, and those tagged 2 moved as one body. The undoped stacks' and crystalline oxides' values were calculated beforehand in the DFT code, with the same PAW files. A threshold shift is the vacuum step of a blank, which is the same stack with a layer of HfO₂, less this stack's.", "check_against_measurements": "This method missed its check: for six elements, differences between mean shifts were 0.32 V off, where 0.25 was allowed and predicting no change gives 0.44. That supports a large change's direction, and not its size. The other quantities are unchecked. No measured shift was compared for Lu. No measured shift was compared for Tl.", "limits": "There is no silicon channel, gate metal or fixed charge, and the layer was put at the interface by hand. The potentials have no explicit long-range electrostatics. PET-MAD's energies favour large dipoles more than r²SCAN's do, so it probably exaggerates differences between layers. The slab's free faces can set its gap. The melt's height is fixed by an assumed volume for each oxide, which the added thickness mostly repeats.", "note": "This is one small glass. Its step scatters from glass to glass by 0.6 to 1.2 V, depending on the layer, so only the mean of many is a prediction. A state's shares are as the DFT code divides it among the atoms, and another division would give other shares.", "zero_of_the_shifts": "The blank only adds HfO₂ to HfO₂, which should shift nothing, yet its vacuum step lies 0.26 ± 0.05 V from that of the stack with no layer, for an unknown cause. So the zero of these shifts is unsure by about that much, and those from the blank were mostly more negative than the measured ones.", "threshold_shift_of_all_cells_V": {"mean": -0.872, "standard_error": 0.071, "cells": 125, "mean_from_the_stack_with_no_layer": -0.607}, "r2SCAN": {"vacuum_step_hafnia_less_silica_eV": -0.165, "slab_gap_eV": 3.168, "highest_filled_state_shares": {"Si": 0.01, "O": 0.72, "Hf": 0.03, "Lu": 0.01, "Tl": 0.23}, "lowest_empty_state_shares": {"Si": 0.02, "O": 0.33, "Hf": 0.03, "Lu": 0.01, "Tl": 0.61}, "threshold_shift_V": -1.44, "largest_force_left_eV_per_angstrom": 0.074, "dopants": {"Lu": {"effective_coordination_number": 5.42, "oxygen_bond_angstrom": 2.23, "share_of_its_oxygens_on_Si": 0.1, "share_of_its_oxygens_on_Hf": 0.9}, "Tl": {"effective_coordination_number": 2.92, "oxygen_bond_angstrom": 2.558, "share_of_its_oxygens_on_Si": 0.29, "share_of_its_oxygens_on_Hf": 0.71}}, "Si_O_Si_bridges": 47, "oxygens_on_one_Si": 2, "O_O_bonds": 0}, "structure_from_the_learned_potentials": {"cell_angstrom": [10.5, 10.5, 29.0], "elements": "Si Si O O Si O O Si O Si Si Si O O O O Si Si O O O O Si O O O O O Si O Si O O O O O Si O Si O Si O O O O O O O O O Si O Si Si Si Si O Si O O O O O Si Si O O O O O O Si O Hf O Hf O O O O O O O O O Hf O Hf Hf O O O O O O Hf Hf O Hf Hf O O O O O O Hf Hf O Hf Hf Hf O O Hf O Hf O O Hf O Hf O O Hf Hf O Hf O O O O O O Hf O O O O Hf O Hf O O Lu Tl Tl Tl O O O O Tl O Tl Tl O Lu", "tags": "01100001000110100010110101011010010101101011100000010111000111101101010122212111112121121221121211112112222111212221222222221211222111221122111111111111111111", "positions_angstrom": [[4.136, 7.156, 6.247], [8.25, 9.663, 13.031], [7.618, 2.263, 10.888], [8.192, 3.64, 8.565], [0.783, 10.255, 5.899], [3.46, 0.611, 8.931], [5.888, 6.121, 8.466], [3.862, 6.538, 11.469], [10.328, 5.417, 7.844], [1.398, 2.364, 6.392], [1.23, 7.497, 5.818], [6.814, 7.15, 12.338], [8.818, 9.527, 11.474], [1.045, 3.868, 5.968], [2.523, 2.888, 9.893], [9.166, 0.664, 8.764], [3.33, 0.616, 7.324], [4.938, 7.411, 8.862], [5.246, 6.61, 12.393], [4.761, 0.127, 6.784], [7.106, 5.495, 18.257], [7.82, 6.023, 13.039], [5.347, 4.935, 7.444], [3.489, 1.072, 11.56], [4.253, 4.158, 8.353], [6.905, 8.627, 13.043], [7.31, 9.97, 7.0], [1.022, 6.2, 9.959], [9.042, 8.078, 10.756], [4.71, 5.647, 6.128], [8.553, 3.313, 10.072], [0.608, 2.029, 7.774], [0.932, 1.259, 5.264], [1.134, 0.71, 10.082], [3.703, 7.352, 7.806], [3.614, 5.173, 10.694], [5.804, 9.42, 7.068], [4.955, 3.033, 10.725], [8.808, 4.867, 12.427], [8.168, 1.87, 6.618], [0.011, 1.491, 9.18], [9.794, 10.191, 6.495], [8.0, 0.781, 13.15], [5.855, 2.083, 12.887], [2.349, 6.73, 12.168], [0.265, 6.257, 5.375], [1.03, 7.616, 7.448], [5.348, 8.243, 6.0], [2.071, 10.156, 6.917], [5.714, 8.797, 8.572], [7.937, 3.423, 6.992], [10.06, 2.721, 10.134], [8.584, 0.428, 7.242], [2.674, 1.27, 10.161], [3.85, 3.833, 9.864], [0.833, 6.366, 11.579], [6.418, 3.913, 6.815], [10.377, 4.962, 6.282], [2.784, 7.264, 5.39], [4.262, 7.607, 10.324], [10.242, 7.545, 11.748], [8.505, 4.732, 10.846], [8.344, 3.422, 13.112], [0.256, 6.779, 8.612], [4.419, 2.375, 12.148], [7.563, 7.354, 10.89], [2.973, 2.084, 6.694], [9.587, 7.783, 9.242], [0.846, 8.879, 5.048], [10.478, 5.168, 12.448], [8.918, 4.305, 6.037], [7.428, 2.14, 12.495], [3.531, 0.342, 23.888], [10.151, 7.34, 22.425], [6.017, 2.091, 22.124], [8.491, 5.598, 19.86], [6.015, 5.59, 22.132], [4.642, 7.392, 20.16], [7.172, 0.351, 16.553], [7.35, 0.468, 19.932], [4.62, 3.807, 20.288], [9.059, 9.227, 14.325], [0.766, 9.088, 22.132], [10.448, 3.569, 16.482], [0.764, 5.591, 22.138], [0.557, 7.336, 18.447], [10.184, 0.3, 16.559], [2.238, 2.091, 23.516], [6.062, 0.385, 18.363], [8.78, 3.839, 23.893], [8.74, 2.096, 21.929], [6.74, 7.572, 16.458], [7.338, 7.292, 20.027], [3.493, 2.097, 21.932], [4.66, 2.137, 18.193], [10.151, 3.84, 22.422], [3.236, 2.032, 19.762], [1.777, 5.582, 18.058], [0.569, 3.857, 18.444], [8.442, 2.186, 19.906], [6.016, 9.089, 22.129], [1.778, 9.118, 18.138], [7.248, 2.427, 18.103], [3.492, 9.088, 21.936], [3.529, 3.84, 23.891], [8.738, 5.589, 21.936], [2.237, 5.589, 23.521], [3.293, 9.103, 19.685], [4.662, 9.197, 18.113], [8.456, 9.088, 19.922], [2.237, 9.089, 23.52], [0.588, 0.274, 18.554], [8.78, 0.343, 23.883], [8.778, 7.34, 23.895], [7.486, 9.088, 23.517], [9.879, 7.338, 20.266], [10.154, 0.34, 22.416], [6.338, 3.839, 23.942], [3.488, 5.589, 21.935], [7.488, 2.091, 23.513], [3.528, 7.339, 23.89], [4.904, 0.341, 22.418], [6.341, 0.342, 23.942], [1.088, 3.838, 23.948], [3.192, 5.614, 19.716], [7.486, 5.589, 23.52], [9.803, 2.047, 18.459], [5.879, 3.892, 18.733], [1.091, 0.341, 23.943], [1.088, 7.342, 23.952], [6.338, 7.341, 23.945], [1.833, 1.995, 18.134], [4.659, 0.358, 20.18], [2.123, 0.314, 20.004], [4.9, 3.84, 22.417], [8.74, 9.086, 21.934], [2.141, 3.827, 19.874], [2.124, 7.343, 19.882], [0.766, 2.092, 22.129], [4.901, 7.338, 22.419], [10.424, 7.484, 16.442], [5.991, 7.317, 18.451], [7.292, 3.877, 20.213], [9.886, 0.29, 20.291], [8.916, 1.959, 16.561], [1.219, 2.499, 13.171], [1.057, 9.23, 15.084], [3.149, 2.013, 16.101], [4.616, 5.542, 18.263], [9.716, 9.053, 18.384], [9.881, 3.851, 20.253], [7.131, 9.085, 18.395], [5.124, 9.021, 15.414], [3.449, 3.202, 13.08], [8.299, 5.6, 16.032], [1.288, 5.528, 15.492], [9.789, 5.583, 18.348], [8.512, 9.067, 16.494]]}, "structure_after_r2SCAN": {"cell_angstrom": [10.5, 10.5, 29.0], "elements": "Si Si O O Si O O Si O Si Si Si O O O O Si Si O O O O Si O O O O O Si O Si O O O O O Si O Si O Si O O O O O O O O O Si O Si Si Si Si O Si O O O O O Si Si O O O O O O Si O Hf O Hf O O O O O O O O O Hf O Hf Hf O O O O O O Hf Hf O Hf Hf O O O O O O Hf Hf O Hf Hf Hf O O Hf O Hf O O Hf O Hf O O Hf Hf O Hf O O O O O O Hf O O O O Hf O Hf O O Lu Tl Tl Tl O O O O Tl O Tl Tl O Lu", "tags": "01100001000110100010110101011010010101101011100000010111000111101101010122212111112121121221121211112112222111212221222222221211222111221122111111111111111111", "positions_angstrom": [[4.136, 7.156, 6.247], [8.409, 9.679, 12.911], [7.645, 2.29, 10.864], [8.192, 3.64, 8.565], [0.783, 10.255, 5.899], [3.46, 0.611, 8.931], [5.888, 6.121, 8.466], [3.891, 6.559, 11.478], [10.328, 5.417, 7.844], [1.398, 2.364, 6.392], [1.23, 7.497, 5.818], [6.871, 7.175, 12.333], [8.84, 9.55, 11.313], [1.045, 3.868, 5.968], [2.551, 2.891, 9.903], [9.166, 0.664, 8.764], [3.33, 0.616, 7.324], [4.938, 7.411, 8.862], [5.283, 6.676, 12.395], [4.761, 0.127, 6.784], [7.987, 5.622, 17.958], [7.842, 6.02, 13.012], [5.347, 4.935, 7.444], [3.526, 1.065, 11.553], [4.253, 4.158, 8.353], [7.065, 8.648, 13.029], [7.31, 9.97, 7.0], [1.046, 6.218, 9.94], [9.036, 8.067, 10.688], [4.71, 5.647, 6.128], [8.592, 3.337, 10.068], [0.608, 2.029, 7.774], [0.932, 1.259, 5.264], [1.147, 0.703, 10.069], [3.703, 7.352, 7.806], [3.668, 5.178, 10.718], [5.804, 9.42, 7.068], [4.974, 3.038, 10.748], [8.853, 4.874, 12.43], [8.168, 1.87, 6.618], [0.019, 1.483, 9.185], [9.794, 10.191, 6.495], [8.116, 0.776, 13.069], [5.92, 2.014, 12.857], [2.362, 6.756, 12.136], [0.265, 6.257, 5.375], [1.03, 7.616, 7.448], [5.348, 8.243, 6.0], [2.071, 10.156, 6.917], [5.714, 8.797, 8.572], [7.937, 3.423, 6.992], [10.09, 2.734, 10.111], [8.584, 0.428, 7.242], [2.681, 1.274, 10.175], [3.874, 3.836, 9.881], [0.842, 6.375, 11.562], [6.418, 3.913, 6.815], [10.377, 4.962, 6.282], [2.784, 7.264, 5.39], [4.266, 7.613, 10.313], [10.229, 7.537, 11.682], [8.565, 4.752, 10.842], [8.382, 3.422, 13.094], [0.256, 6.779, 8.612], [4.467, 2.337, 12.162], [7.559, 7.353, 10.853], [2.973, 2.084, 6.694], [9.566, 7.764, 9.178], [0.846, 8.879, 5.048], [10.52, 5.183, 12.442], [8.918, 4.305, 6.037], [7.491, 2.128, 12.47], [4.397, 0.481, 23.561], [11.016, 7.478, 22.098], [6.883, 2.229, 21.798], [9.375, 5.713, 19.543], [6.88, 5.728, 21.805], [5.496, 7.54, 19.835], [8.039, 0.516, 16.316], [8.212, 0.622, 19.604], [5.47, 3.95, 19.961], [9.426, 9.256, 14.047], [1.631, 9.227, 21.805], [11.37, 3.681, 16.084], [1.629, 5.729, 21.811], [1.4, 7.482, 18.116], [11.003, 0.427, 16.193], [3.104, 2.23, 23.19], [6.886, 0.514, 18.073], [9.645, 3.978, 23.566], [9.606, 2.234, 21.602], [7.466, 7.686, 16.202], [8.225, 7.405, 19.74], [4.359, 2.236, 21.606], [5.534, 2.264, 17.892], [11.016, 3.979, 22.094], [4.099, 2.169, 19.439], [2.651, 5.729, 17.717], [1.455, 3.974, 18.091], [9.316, 2.33, 19.58], [6.881, 9.228, 21.802], [2.609, 9.244, 17.794], [8.127, 2.612, 17.79], [4.357, 9.227, 21.609], [4.394, 3.978, 23.564], [9.603, 5.728, 21.609], [3.102, 5.727, 23.194], [4.127, 9.246, 19.366], [5.448, 9.405, 17.771], [9.303, 9.232, 19.608], [3.102, 9.227, 23.193], [1.425, 0.404, 18.209], [9.645, 0.481, 23.556], [9.644, 7.478, 23.568], [8.351, 9.227, 23.19], [10.756, 7.469, 19.92], [11.019, 0.479, 22.089], [7.204, 3.977, 23.615], [4.354, 5.728, 21.608], [8.353, 2.23, 23.186], [4.394, 7.478, 23.562], [5.769, 0.479, 22.091], [7.206, 0.48, 23.615], [1.954, 3.977, 23.621], [4.051, 5.752, 19.395], [8.351, 5.727, 23.192], [10.67, 2.187, 18.106], [6.756, 4.026, 18.427], [1.956, 0.48, 23.616], [1.954, 7.481, 23.625], [7.203, 7.479, 23.618], [2.703, 2.116, 17.783], [5.511, 0.492, 19.872], [2.966, 0.453, 19.658], [5.766, 3.978, 22.09], [9.605, 9.225, 21.607], [2.995, 3.959, 19.519], [2.978, 7.48, 19.545], [1.631, 2.23, 21.802], [5.766, 7.476, 22.092], [11.198, 7.599, 16.106], [6.87, 7.388, 18.195], [8.152, 4.009, 19.919], [10.746, 0.432, 19.951], [9.699, 2.067, 16.24], [1.322, 2.599, 13.639], [1.602, 9.321, 14.61], [4.07, 1.641, 15.817], [5.478, 5.681, 17.948], [10.531, 9.195, 18.046], [10.76, 3.978, 19.91], [7.918, 9.202, 18.141], [5.365, 8.461, 15.396], [3.564, 3.144, 13.18], [9.354, 5.775, 15.738], [2.351, 5.701, 15.218], [10.66, 5.688, 17.999], [9.18, 9.174, 16.219]]}, "run_times": ["melt and quench of 2 cells with the learned potential PET-MAD, 64 runs (158 atoms): 1,978 to 5,809 s each on 4 vCPUs (AMD EPYC, Intel Xeon).", "r²SCAN relaxation, 126 runs (158 atoms): 113 to 1,008 s each on 16 vCPUs (AMD EPYC, Intel Xeon).", "HSE06 single point, 3 runs (158 atoms): 393 to 486 s each on 16 vCPUs (AMD EPYC)."]}